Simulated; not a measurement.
{"formula": "SnGe4Se5", "space_group": "C2/m", "property": "Bader charges", "method": {"name": "r²SCAN, with Bader's analysis of the density", "program": "our DFT code", "known_error": "In our tests on over 100 crystals, our DFT code's and VASP's mean charges of an element differed by 0.01 e in the median, and by about 0.3 e at most, in perchlorates, where our DFT code's match a calculation with all the electrons."}, "notes": ["Sites are numbered by element in the order of the structure's list, and are given only where an element's atoms differ by 0.05 e or more.", "A Bader charge is not an oxidation state: in a salt it's usually smaller, and in an alloy it also counts how the atoms share the space.", "Our own script averages the atoms' charges, and gives any maximum of the density on a bond between two like atoms of a non-metal or metalloid to those atoms.", "Electrons between the atoms, as in an electride, count as an atom's unless the density has a maximum there.", "The values leave out spin–orbit coupling."], "caution": "The crystal's structure or ground state is in some doubt; see the notes after the results.", "values": {"mean_charges_e": {"Sn": 0.94, "Ge": 0.72, "Se": -0.76}, "charges_of_unlike_sites_e": {"Se1": -0.72, "Se2": -0.76, "Se3": -0.79}, "mean_basin_volumes_Å3": {"Sn": 22.4, "Ge": 18.5, "Se": 27.3}}, "structure": {"cell": {"a": 13.42, "b": 4.027, "c": 9.9, "beta": 119.53}, "sites": [["Sn", "2a", 0, 0, 0], ["Ge", "4i", 0.1963, 0, 0.7964], ["Ge", "4i", 0.3955, 0, 0.5913], ["Se", "2c", 0, 0, 0.5], ["Se", "4i", 0.2036, 0, 0.3107], ["Se", "4i", 0.3919, 0, 0.1032]], "relaxed_in": "r²SCAN", "starting_structure": "a calculated one from the Alexandria database"}, "ground_state": {"method": "r²SCAN", "program": "our DFT code", "energy_above_hull_meV_per_atom": 99, "magnetic_order": "none"}, "repeats": [{"of": "Bader's analysis", "report": ["The program critic2 divided VASP's r²SCAN density of our DFT code's structure among the atoms by Bader's method.", "Bader charges, in e, as each element's mean: Sn +0.94, Ge +0.72 and Se −0.76.", "Where an element's atoms differ, their charges by site are: Se1 −0.72, Se2 −0.76 and Se3 −0.79."]}], "notes_on_the_results": {"notes": ["The remaining notes are on the crystal's structure and ground state.", "The ground state's bands, in r²SCAN, touch or overlap only slightly, and that functional can close a real gap."]}, "run_times": {"this_property": ["Our DFT code, r²SCAN single point with Bader charges (10 atoms, 189 k-points): 25 s on 4 vCPUs (AMD EPYC)."]}}